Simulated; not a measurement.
{"formula": "YNiBN", "space_group": "P4/nmm", "property": "optical response and colour of a metal", "method": {"name": "r²SCAN", "program": "dft", "known_error": "In our tests on 21 metals, its reflectance near 633 nm missed the measured one by 4 percentage points in the median, but by 19 to 28 in copper, TiN and AuAl₂, and in an earlier test by 38 in VN."}, "notes": ["The spectrum is that of independent particles, without local fields or spin–orbit coupling. The free electrons' damping isn't calculated, but taken as 0.1 eV. The transitions between bands are smeared by 0.1 eV, and their lifetimes, which would smooth peaks and dips, are left out.", "A reflectance is a flat surface's at normal incidence, and the colour is that of its mirror reflection in daylight. They and ε are means over polarisations. The film is free-standing and has that mean ε, and the sunlight is AM1.5G. The sphere is far smaller than the wavelength, and a value for a range is a mean over photon energy. The dip is the lowest clear local minimum from 390 to 750 nm, and its place is only rough.", "The lowest plasmon is taken as the first energy at which ε₁ rises through zero with an ε₂ under 2, or under 5 if that zero is sharp. The strongest peak of energy loss can lie far higher. Over 8 eV ε₁ often grazes zero, so the plasmon can be many eV wide, and another zero could have counted. Its energy hasn't been tested against measurement."], "values": {"unscreened_plasma_energy_of_free_electrons_eV": 4.38, "polarisation_of_plasmon_and_onset": "none, as they are those of the mean ε", "lowest_plasmon_eV": 15.93, "interband_onset_eV": null, "reflectance_percent": {"450 nm": 32, "550 nm": 36, "633 nm": 28, "650 nm": 27}, "permittivity_at_633_nm": {"ε1": 3.7, "ε2": 5.8}, "dip_in_reflectance": {"wavelength_nm": 650, "reflectance_percent": 27}, "interband_ε2": {"0.5 eV": 24, "0.75 eV": 12, "1 eV": 17, "1.25 eV": 11, "1.5 eV": 7.3, "2 eV": 6.0, "3 eV": 7.4, "5 eV": 5.1}, "colour_CIELAB": {"L*": 65, "a*": -7, "b*": 2, "C*": 7}, "sunlight_absorbed_by_an_opaque_piece_percent": 53, "daylight_through_a_10_nm_film_percent": 46, "width_of_hyperbolic_range_eV": 0.0, "absorption_of_a_small_sphere_in_water_um2_per_um3": {"400 to 700 nm": 20, "700 to 1350 nm": 14}, "mean_interband_ε2_from_800_to_2500_nm": 13}, "structure": {"origin_choice": 2, "cell": {"a": 3.472, "c": 7.531}, "sites": [["Y", "2c", 0.25, 0.25, 0.3314], ["Ni", "2a", 0.75, 0.25, 0], ["B", "2c", 0.25, 0.25, 0.8393], ["N", "2c", 0.25, 0.25, 0.6449]], "relaxed_in": "r²SCAN", "starting_structure": "a calculated one, made by putting other elements into a structure from the Materials Project or the Crystallography Open Database and relaxing it with the learned potential PET-OMat"}, "ground_state": {"method": "r²SCAN", "program": "dft", "energy_above_hull_meV_per_atom": 0, "magnetic_order": "none"}, "notes_on_the_results": {"notes": ["The mean ε₁ first rises through zero at 1.75 eV, but with an ε₂ of 5.5 that is too damped to count as a plasmon. The lowest zero that is sharp, or has little loss, is the plasmon at 15.93 eV.", "Up to 8 eV, the mean ε₂ of the transitions between bands has a local peak of 9.0 at 2.4 eV. It is already over 1 at 0.3 eV, the lowest energy that is looked at, so no onset is given. A clear window, in which it stays under 1 just above the plasmon, is looked for only where the plasmon lies under 5 eV.", "Between 0.5 and 5 eV, a small sphere of it in water absorbs with its most prominent peak at 1.70 eV, where its cross-section for each volume is 26 μm² per μm³ and ε is −2.3 + 5.8i for the polarisation that absorbs most. By 5 eV that cross-section has risen further, to 43. The sphere's plasmon needs ε₁ near −3.5 and a small ε₂.", "From 3.42 eV to 4.06 eV, ε₁ is negative for one polarisation and positive for another, and that is the widest of several such stretches. But to count as hyperbolic it has to be larger in size than ε₂ in both, and no such range is 0.05 eV wide. Within that stretch it comes nearest at 3.96 eV, where ε is 3.4 + 5.2i across c and −0.51 + 7.3i along c."]}, "run_times": {"this_property": ["r²SCAN single point with independent-particle optics (8 atoms, 648 k-points, 324-point k-mesh for the optics, 90 bands, k·p interpolation between the k-points): 41 s on 4 vCPUs (AMD EPYC)."]}}